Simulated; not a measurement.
{"material": "amorphous Co₇₀Hf₁₈Fe₁₂", "nominal_atomic_percent": {"Co": 70.0, "Fe": 12.0, "Hf": 18.0}, "how_its_cells_were_made": "The learned potential PET-OMat-S 1.0 cooled 4 melts of about 100 atoms (starting temperature 1800 to 2000 K) at 14 to 16 K/ps, with its pressure corrected to DFT's, to 45% of their starting temperature, and then to 300 K in a few ps. VASP, in r²SCAN at one k-point, with collinear spin from a ferromagnetic start, then relaxed each glass's atoms and volume at 0 K. So fast a quench leaves more disorder than a real glass has, and the composition may really crystallise or unmix.", "cell": "Number 2 of 4. One cell's values scatter about the glass's.", "atoms_in_the_cell": {"Co": 70, "Fe": 12, "Hf": 18}, "structure": {"method": "A learned potential's quench, relaxed in r²SCAN by VASP.", "cubic_cell_side_angstrom": 10.837, "positions_angstrom": {"Co": [[8.82, 6.97, 0.02], [4.53, 4.66, 7.53], [5.61, 5.06, 9.66], [6.5, 8.04, 1.31], [1.18, 10.83, 10.79], [6.45, 1.38, 6.18], [1.02, 5.3, 7.45], [9.36, 1.27, 3.18], [7.85, 0.81, 1.2], [0.83, 3.94, 9.85], [3.5, 0.66, 9.05], [6.68, 7.45, 9.79], [4.88, 6.34, 2.54], [8.01, 5.16, 9.48], [4.72, 3.0, 9.48], [10.66, 8.84, 10.68], [6.78, 4.33, 3.45], [1.32, 7.99, 3.61], [10.47, 4.88, 5.48], [6.67, 3.3, 7.8], [0.96, 7.47, 8.96], [4.07, 1.81, 4.81], [4.64, 6.88, 0.13], [10.24, 0.02, 7.11], [7.16, 6.7, 3.19], [9.0, 5.22, 3.16], [1.35, 9.25, 1.79], [1.56, 6.15, 5.0], [4.02, 4.63, 1.04], [8.29, 9.28, 0.55], [9.35, 6.63, 6.99], [5.21, 1.0, 10.83], [0.81, 1.57, 9.09], [9.08, 4.4, 7.4], [4.63, 3.7, 3.42], [5.74, 10.26, 1.68], [9.74, 4.8, 0.8], [2.58, 2.92, 2.74], [5.85, 9.35, 8.16], [7.04, 7.88, 6.77], [10.05, 10.46, 1.62], [7.99, 8.18, 4.54], [9.59, 3.22, 9.32], [2.33, 8.36, 10.71], [9.1, 9.08, 6.19], [8.67, 1.91, 7.53], [8.3, 3.1, 2.17], [6.89, 10.34, 10.04], [4.86, 9.16, 10.39], [5.65, 3.53, 5.55], [8.02, 5.76, 5.31], [6.58, 9.93, 5.44], [10.03, 7.11, 4.66], [0.82, 9.91, 8.73], [2.5, 3.13, 8.32], [2.54, 6.67, 1.52], [4.51, 10.78, 6.56], [2.53, 9.09, 5.68], [8.54, 0.49, 5.28], [10.58, 1.84, 5.46], [7.93, 9.94, 2.98], [3.32, 10.56, 0.78], [7.79, 10.53, 7.5], [0.47, 6.63, 0.4], [1.44, 0.75, 2.2], [4.17, 1.35, 2.23], [1.45, 4.48, 1.17], [1.65, 1.46, 4.29], [0.41, 5.93, 2.81], [5.64, 2.98, 1.32]], "Fe": [[10.29, 5.74, 9.17], [2.78, 5.19, 3.27], [3.04, 6.56, 6.78], [5.05, 6.95, 8.15], [3.95, 8.52, 1.77], [5.98, 0.98, 8.48], [0.23, 3.05, 7.34], [4.75, 8.49, 6.07], [3.5, 7.5, 4.1], [6.96, 5.62, 7.47], [4.33, 2.25, 7.18], [5.73, 8.65, 3.59]], "Hf": [[2.79, 5.62, 9.56], [8.31, 3.18, 5.21], [0.59, 8.08, 6.61], [6.95, 5.37, 1.04], [5.39, 6.05, 5.19], [0.16, 3.48, 3.41], [2.74, 2.36, 0.13], [9.6, 7.86, 2.25], [10.49, 2.2, 0.78], [6.44, 1.34, 3.5], [2.59, 3.79, 5.68], [3.19, 8.91, 8.32], [3.48, 10.34, 3.82], [8.93, 8.36, 8.73], [1.99, 0.7, 6.74], [7.4, 2.69, 10.33], [10.83, 10.12, 4.29], [9.38, 0.34, 9.64]]}}, "density": {"method": "The volume that VASP's r²SCAN gave after the learned potential's quench.", "known_error": "Against 31 measured amorphous metals it was 3% high on average, and its root-mean-square error in a change was 9%.", "g_per_cm3": 10.4}}